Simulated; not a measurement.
{"material": "amorphous Zr₇₉B₁₃Si₈", "nominal_atomic_percent": {"B": 13.0, "Si": 8.0, "Zr": 79.0}, "how_its_cells_were_made": "The learned potential PET-MAD-S 1.6 cooled 6 melts of about 100 atoms (starting temperature 3700 to 4200 K) at 100 to 110 K/ps, with its pressure corrected to DFT's, to 45% of their starting temperature, and then to 300 K in a few ps. VASP, in r²SCAN at one k-point, without spin, then relaxed each glass's atoms and volume at 0 K. So fast a quench leaves more disorder than a real glass has, and the composition may really crystallise or unmix.", "cell": "Number 3 of 6. One cell's values scatter about the glass's.", "atoms_in_the_cell": {"B": 12, "Si": 8, "Zr": 77}, "structure": {"method": "A learned potential's quench, relaxed in r²SCAN by VASP.", "cubic_cell_side_angstrom": 12.536, "positions_angstrom": {"B": [[6.73, 10.74, 4.07], [9.39, 8.97, 0.52], [2.61, 11.96, 6.54], [7.11, 6.9, 11.58], [2.68, 5.95, 11.36], [0.97, 5.64, 4.04], [9.83, 5.11, 4.13], [7.81, 8.53, 8.15], [6.57, 4.62, 7.71], [1.57, 10.99, 7.46], [11.04, 1.15, 4.95], [1.0, 0.94, 2.42]], "Si": [[5.0, 3.11, 4.16], [11.41, 3.51, 0.11], [9.04, 0.29, 9.6], [0.44, 10.78, 11.86], [1.81, 3.32, 6.42], [0.28, 6.37, 8.57], [12.36, 7.14, 0.66], [3.4, 8.4, 4.76]], "Zr": [[6.98, 0.31, 7.54], [3.61, 1.01, 2.89], [11.48, 6.49, 5.44], [1.96, 11.49, 1.46], [2.05, 8.41, 12.28], [0.38, 5.38, 11.24], [11.89, 3.96, 7.79], [3.55, 9.55, 7.22], [8.96, 0.35, 1.88], [9.58, 7.23, 2.77], [1.98, 6.26, 6.21], [8.07, 2.97, 9.09], [9.02, 4.27, 1.67], [2.15, 3.56, 3.71], [8.64, 10.04, 2.69], [8.91, 8.74, 10.47], [4.74, 6.82, 12.17], [4.34, 4.44, 6.51], [11.59, 11.85, 3.28], [6.98, 10.78, 9.66], [4.94, 5.41, 9.41], [6.81, 0.65, 11.36], [2.65, 7.29, 9.39], [11.57, 9.55, 1.34], [10.16, 4.7, 10.24], [6.48, 0.56, 4.23], [11.93, 3.67, 5.1], [3.65, 3.79, 11.5], [4.99, 2.5, 8.93], [6.9, 4.21, 11.72], [9.02, 4.85, 6.64], [1.5, 10.4, 4.86], [10.24, 7.24, 8.28], [4.35, 11.12, 4.69], [1.91, 0.7, 10.9], [11.96, 8.45, 10.65], [11.76, 11.62, 9.59], [2.08, 4.01, 9.02], [3.92, 1.4, 6.14], [6.96, 9.11, 0.11], [2.2, 5.71, 1.3], [10.15, 1.49, 7.25], [11.78, 5.2, 2.4], [0.33, 8.9, 7.46], [4.09, 6.04, 3.75], [11.87, 0.48, 0.36], [5.91, 11.54, 1.8], [11.52, 2.24, 2.61], [6.81, 6.35, 1.59], [9.51, 11.19, 11.94], [9.46, 10.48, 7.9], [11.85, 11.71, 6.48], [6.15, 8.47, 3.86], [5.85, 7.08, 6.82], [10.97, 9.39, 4.84], [9.6, 6.59, 12.37], [11.79, 2.14, 10.19], [1.29, 1.0, 7.97], [7.7, 6.21, 9.28], [9.13, 2.63, 4.34], [3.85, 8.98, 2.06], [4.35, 1.15, 12.49], [1.99, 10.23, 9.73], [5.53, 8.49, 9.67], [9.08, 11.97, 5.15], [4.09, 12.16, 8.84], [4.32, 10.62, 11.69], [6.88, 2.73, 6.27], [6.82, 2.34, 1.87], [4.62, 4.0, 1.63], [1.5, 2.59, 0.71], [1.0, 7.85, 3.25], [8.59, 7.81, 5.73], [1.09, 0.97, 4.82], [6.71, 10.11, 6.5], [7.13, 5.09, 4.25], [9.24, 1.99, 11.9]]}}, "density": {"method": "The volume that VASP's r²SCAN gave after the learned potential's quench.", "known_error": "Against 31 measured amorphous metals it was 3% high on average, and its root-mean-square error in a change was 9%.", "g_per_cm3": 6.22}, "resistivity": {"method": "Calculated by the Kubo–Greenwood formula, in r²SCAN without spin, by our plane-wave PAW DFT code, at 500 eV on a shifted 3×3×3 mesh. The formula's delta function is broadened to a half-width of 0.1 eV at 1/e of its height. The conductivity is averaged over the axes. The structure is VASP's relaxed one, with no thermal motion, so the temperature enters only by the Fermi function. Spin–orbit coupling, localisation beyond the cell, and a real sample's impurities, voids and surfaces are left out.", "known_error": "It narrowly missed our bar on 93 measured amorphous metals with under 40% of Mn, Fe and Co. It was about 10% low on average, and the root-mean-square error of the logarithm was 26% (32% among films), against 53% for one constant. By a split made afterwards, the 71 that are based on transition metals give 21% against 28%, with 83% of clearly different pairs in the right order, where our bar is 85%. All ten that measure over 300 µΩ cm came out at 0.4 to 0.7 of that. Only one of the 93 held nitrogen, and none was a boride or phosphide of an early transition metal.", "cautions": ["Some of these results are doubtful; see the notes after them."], "at_300_k_microohm_cm": 185.0, "at_other_broadenings_microohm_cm": {"0.05 eV": 197.0, "0.2 eV": 173.0, "0.4 eV": 163.0}, "notes_on_the_results": {"cautions": ["In this cell, the program found no broadening at which the conductivity is level at 300 K.", "Among the checked alloys that were calculated at 100 to 200 µΩ cm, one constant did as well as this method (22%), so a small difference from another such alloy may not be real."]}}, "density_of_states": {"method": "Our sums over the same levels, in r²SCAN without spin, by our plane-wave PAW DFT code, each broadened by exp(−x²/s²) with s = 0.15 eV, and counting both spins.", "known_error": "It wasn't checked against measurements. A measured Sommerfeld coefficient is larger than the bare one, by the electrons' coupling to vibrations and spins.", "at_the_fermi_level_per_ev_and_atom": 0.89}, "run_times": ["r²SCAN ground state and Kubo–Greenwood sums in our DFT code (97 atoms): 298 s on 16 vCPUs (AMD EPYC)."]}